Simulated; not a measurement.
{"formula": "Hf2ZrSb", "space_group": "Cmcm", "property": "electric field gradients and quadrupole couplings", "method": {"name": "r²SCAN", "program": "dft", "known_error": "In our tests on 74 crystals, 83 quadrupole couplings of various elements lay typically 10% from the measured ones, and within 25% four times in five, though small ones can be far off."}, "notes": ["The gradients are for atoms at rest. Vzz is the tensor's principal value of largest size. A coupling is the size of eQVzz/h, for the isotope's tabulated quadrupole moment Q (Stone, IAEA, INDC(NDS)-0833, 2021). A site's number counts its element's sites in the structure's order.", "Spin–orbit coupling is left out, which can move the gradients at and beside Hf and Sb. In our tests it moved some heavy elements' by next to nothing, and Bi's in Bi₂Se₃ by over half."], "caution": "Some of these results are doubtful; see the notes after them.", "structure": {"cell": {"a": 4.181, "b": 20.494, "c": 4.207}, "sites": [["Hf", "4c", 0, 0.0557, 0.25], ["Hf", "4c", 0, 0.4441, 0.25], ["Zr", "4c", 0, 0.8058, 0.25], ["Sb", "4c", 0, 0.6641, 0.25]], "relaxed_in": "r²SCAN", "starting_structure": "a calculated one from the Alexandria database"}, "values": {"sites": {"Hf1": {"Vzz_1e21_V_per_m2": 6.62, "asymmetry": 0.2, "isotope": "177Hf", "quadrupole_coupling_size_MHz": 540, "highest_NQR_line_MHz": 115}, "Hf2": {"Vzz_1e21_V_per_m2": 7.33, "asymmetry": 0.43, "isotope": "177Hf", "quadrupole_coupling_size_MHz": 598, "highest_NQR_line_MHz": 126}, "Zr": {"Vzz_1e21_V_per_m2": -9.88, "asymmetry": 0.01, "isotope": "91Zr", "quadrupole_coupling_size_MHz": 42.0, "highest_NQR_line_MHz": 12.6}, "Sb": {"Vzz_1e21_V_per_m2": -3.25, "asymmetry": 0.02, "Vzz_axis": "along b (towards a neighbouring Zr)", "isotope": "121Sb", "quadrupole_coupling_size_MHz": 42.7, "highest_NQR_line_MHz": 12.8}}}, "ground_state": {"method": "r²SCAN", "program": "dft", "energy_above_hull_meV_per_atom": 8, "magnetic_order": "none"}, "notes_on_the_results": {"notes": ["By Löwdin's projections, Sb's p orbital along the axis of Vzz holds 1.28 electrons, and the two across it 1.26 each on average. These counts move charge from anions to cations, so they compare only between sites with like neighbours, and to about 0.03 electron. In our tests an imbalance of under 0.2 electron followed the gradient poorly.", "At Hf1, Hf2 and Zr, a coarser mesh of k-points may change the gradient by up to a quarter, or by 0.04 × 10²¹ V/m² where it is small."]}, "run_times": {"this_property": ["r²SCAN single point with electric field gradients, 2 runs (8 atoms): 22 s (1,200 k-points) and 26 s (2,080 k-points) on 16 vCPUs (AMD EPYC).", "r²SCAN single point (8 atoms, 480 k-points): 42 s on 4 vCPUs (AMD EPYC).", "Together these used 16 vCPU-minutes."]}}